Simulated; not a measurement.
{"formula": "Cs2ZrF6", "space_group": "P-3m1", "property": "electronic permittivity and Born charges", "method": {"name": "HSE06 perturbation theory, with the ions held, on the structure from r²SCAN", "program": "dft", "known_error": "In our tests of HSE06 on 19 crystals without moments, the electronic permittivity was typically 2% from the measured one, and at worst 35% too low."}, "notes": ["The indices and the reflectance, at normal incidence, hold well below the gap and above the vibrations, and the polarisability is by Clausius and Mossotti's relation. A single permittivity is a mean over directions, and the single index and the reflectance follow from the mean electronic permittivity. The principal indices are listed lowest first, and the birefringence is their spread.", "Tensors have x along a and y in the plane of a and b, and a Born tensor is that of the atom at its site's listed position, with a row for each direction of the field.", "The structure's stability wasn't tested in HSE06.", "The remaining notes are on the crystal's structure and ground state.", "The gap of a halide in r²SCAN is typically 25 to 35% too narrow, by our tests."], "caution": "The crystal's structure or ground state is in some doubt; see the notes after the results.", "structure": {"cell": {"a": 6.4, "c": 4.977}, "sites": [["Cs", "2d", "1/3", "2/3", 0.3023], ["Zr", "1a", 0, 0, 0], ["F", "6i", 0.1521, 0.8479, 0.7771]], "relaxed_in": "r²SCAN", "starting_structure": "a measured one from the Crystallography Open Database"}, "values": {"electronic_permittivity": 2.2, "refractive_index": 1.48, "principal_refractive_indices": [1.467, 1.49, 1.49], "birefringence": 0.023, "reflectance_below_the_gap": 0.038, "electronic_polarisability_Å3_per_formula_unit": 12.0, "electronic_permittivity_tensor": [[2.22, 0, 0], [0, 2.22, 0], [0, 0, 2.15]], "born_charges_e": [{"site": "Cs", "mean": 1.36, "tensor": [[1.37, 0, 0], [0, 1.37, 0], [0, 0, 1.34]]}, {"site": "Zr", "mean": 4.45, "tensor": [[4.59, 0, 0], [0, 4.59, 0], [0, 0, 4.19]]}, {"site": "F", "mean": -1.19, "tensor": [[-1.38, 0.27, 0.45], [0.27, -1.06, -0.26], [0.44, -0.26, -1.14]]}]}, "ground_state": {"method": "r²SCAN", "program": "dft", "energy_above_hull_meV_per_atom": 0, "magnetic_order": "none"}, "notes_on_the_results": {"notes": ["The remaining notes are on the crystal's structure and ground state.", "Learned potentials relaxed some other structures of this formula and put them higher, and DFT didn't calculate them, so one may still be lower."]}, "run_times": {"this_property": ["HSE06 single point (9 atoms, 18 k-points): 7 s on 16 vCPUs (AMD EPYC).", "HSE06 DFPT permittivity and Born charges with their ground state (9 atoms, 18 k-points, further k-points of its own for the field's response): 22 s on 16 vCPUs (AMD EPYC).", "Together these used 7.7 vCPU-minutes."]}}